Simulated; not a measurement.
{"formula": "Cs3HoEr2S6", "space_group": "C2/m", "property": "band gap", "method": {"name": "HSE06, without phonons or spin–orbit coupling", "program": "our DFT code", "known_error": "In our tests on six semiconductors with 4f electrons in the core, HSE06's gap was narrower than the measured one, mostly an edge of absorption, by 0.35 eV on average and by up to 0.6."}, "notes": ["HSE06's band edges were sought on its k-mesh, at points where the ground state's bands lie at or near their edges, and where its own levels pointed to a narrower gap. So a place that symmetry doesn't fix is usually taken from those bands, and is only rough.", "Real 4f levels can lie within the gap, and absorb light below it.", "Coordinates of k are in the reciprocal axes of the conventional cell.", "The remaining notes are on the crystal's structure and ground state.", "Ho and Er are calculated as trivalent, with their 4f electrons held in the core, so those moments and levels are left out. Their PAW files are pslibrary's, regenerated with an added f projector that was set by agreement with VASP."], "values": {"band_gap_eV": 3.0, "gap_type": "indirect", "valence_top_at": "Γ", "conduction_bottom_at": "zone-boundary point k = (0.5, 0.5, −0.5)", "least_direct_gap_eV": 3.37, "least_direct_gap_at": "near k = (0.5, 0.39, −0.5)"}, "structure": {"cell": {"a": 6.964, "b": 12.062, "c": 8.34, "beta": 106.16}, "sites": [["Cs", "2a", 0, 0, 0], ["Cs", "4g", 0, 0.3335, 0], ["Ho", "2d", 0, 0.5, 0.5], ["Er", "4h", 0, 0.1667, 0.5], ["S", "4i", 0.226, 0, 0.6815], ["S", "8j", 0.2277, 0.3328, 0.6816]], "relaxed_in": "r²SCAN+rVV10", "starting_structure": "a calculated one from the Alexandria database"}, "ground_state": {"method": "r²SCAN+rVV10", "program": "our DFT code", "energy_above_hull_meV_per_atom": 3, "band_gap_eV": 2.41, "magnetic_order_without_4f_moments": "none"}, "run_times": {"this_property": ["Our DFT code, HSE06 single point with band energies (12 atoms, 30 k-points, bands at 5 k-points): 2.6 min on 16 vCPUs (Intel Xeon)."]}}